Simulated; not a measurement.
{"title": "Selective deposition: H₂ [hydrogen] on what Mo(MeCp)(CO)₂(NO) [dicarbonyl(methylcyclopentadienyl)(nitrosyl)molybdenum] leaves on amorphous Ta₂O₅ with 4.7 OH per nm²", "notation": "A star marks what is bound to the surface. MeCp is methylcyclopentadienyl, CO is carbonyl and NO is nitrosyl. Where an atom is called the face's, it may be the fragment's.", "series": [{"series": "Selective deposition: H₂ [hydrogen] on what Mo(MeCp)(CO)₂(NO) [dicarbonyl(methylcyclopentadienyl)(nitrosyl)molybdenum] leaves on each surface", "what_changes": "the surface"}, {"series": "Selective deposition: H₂ [hydrogen] on what each precursor leaves on amorphous Ta₂O₅ with 4.7 OH per nm²", "what_changes": "the precursor"}, {"series": "Selective deposition: each co-reactant on what Mo(MeCp)(CO)₂(NO) [dicarbonyl(methylcyclopentadienyl)(nitrosyl)molybdenum] leaves on amorphous Ta₂O₅ with 4.7 OH per nm²", "what_changes": "the co-reactant"}], "method": {"slab": "The slab was cut from a glass that the learned potential PET-MAD-S 1.6 quenched from the melt, and that r²SCAN+rVV10 relaxed to zero stress. Its lower part is held, and carries three split water molecules. That potential placed the water, and annealed the slab, and r²SCAN+rVV10 then chose among several forms. It carries the product of the fastest first reaction that was found, O–H* + Mo(MeCp)(CO)₂(NO) → O–Mo(CO)₂(NO)* + MeCpH. For this record DFT relaxed all but the 49 held atoms of the slab's 108 (MoTa₂₄C₂H₁₁NO₆₉), in a periodic cell of 11.13 by 11.42 Å at 92° (1.27 nm²) that is 32.5 Å high.", "dft": "Plane-wave PAW DFT, with a cutoff of 540 eV (around which the plane waves fade out), the Γ point alone, Gaussian smearing of 0.01 eV and a dipole correction. Each gas is one molecule in a box, at the same cutoff. Structures were converged on r²SCAN+rVV10's own forces, to 0.03 eV/Å unless a doubt says otherwise, by our optimiser, in which a learned potential only chooses the next point. Each energy is then a single point with a search for lower electronic states, magnetic ones included. The values in HSE06-D3(BJ), optB88-vdW, rev-vdW-DF2 and ωB97M-V are such single points on r²SCAN+rVV10's structures, and not those methods' own minima or saddles.", "search_for_poses": "The bound state is the lowest unreacted one that the searches for reactions met, so only places near the reacting sites were tried.", "search_for_reactions": "The sorts of reaction were chosen by rule, from the molecule's groups and the face's sites. Each was searched with the potential PET-MAD (PET-MAD-S 1.6, learned from r²SCAN without spin), with D3(BJ) added, from many docked starts at a few sites of each kind, by climbing from half-made bonds and by driving them. A second search with a learned potential proposed further paths. DFT followed the likeliest paths of the likeliest sorts, going by their tops and by how firmly their products are held. A product is its own path's, and a lower one may lie at another site. A saddle has a negative curvature in DFT, and was followed down on both sides. No barrier was searched for between the gas, the bound state and a path's own start. A lower path, or another reaction altogether, may exist.", "warnings": "The optimiser's points go through the program's interface for dynamics, which can warn of a trajectory's energy whenever the search jumps to an unrelated structure. A real change of electronic state at a given structure shows against its single point, and is then listed as a doubt.", "states": "All of these are r²SCAN+rVV10's, unless a key names another method. An atom's number is its place in the cell, and a bonded neighbour is any atom within about 1.3 times the sum of the covalent radii, which at a saddle can be a mere contact. Energies count from the surface before the step, with any arriving gas far away. An imaginary wavenumber is from DFT's curvature along a direction that the optimiser's model gave, so its size is a lower limit. A slab's gap and edges are those of the whole thin slab at its k-points, surface states and underside included, so they aren't the material's own. Where a molecule has no bound empty level, its LUMO is a state of its box. The dipole is the whole cell's, and is positive where its positive end is on top. Lists of vibrations hold the other atoms still, and so can give a smaller imaginary one. Positions are those of the molecule and the atoms that hold it, with the vacuum along +z."}, "known_errors": ["This method's transition states missed our check against measurements: r²SCAN+rVV10 put 18 of 19, mostly of small molecules on silicon and metals, lower against the gas than experiments do, and was off by 0.38 eV on average (76% of their mean size, or 3.7 decades in a rate at 250 °C), and rev-vdW-DF2 by 0.30 eV (59%). A second check judged r²SCAN+rVV10's mean errors by pass marks that we fixed beforehand. Its measurements are mostly of small molecules, and its desorptions mostly of weakly bound ones, near 200 K. The 55 free-energy barriers to desorption from metals were 22% off, mostly too high, which passes, but is no better than guessing one value for all (rev-vdW-DF2 was 30% off, mostly too low, and misses). Without Au and Ag r²SCAN+rVV10's error is 32%, which would miss. The 31 on bare oxides and graphite were 18% off, which passes (rev-vdW-DF2 was 29% off, and misses). The 20 prefactors of desorption were 1.5 decades off, mostly too high, which only just passes, but is no better than guessing one value for all. The 16 free-energy barriers to a first reaction on metals were 26% off, mostly too low, which misses (rev-vdW-DF2 was 26% off, mostly too low, and misses). The 14 free-energy barriers to a layer's decomposition on metals were 51% off, mostly too high, which misses, and is no better than guessing one value for all (rev-vdW-DF2 was 50% off, and misses). The worst was four times too high, in a perfect layer that left its fragments no free site, and 3 more layers gave no value. The 10 chances that a precursor reacts at a collision were 4.2 decades off, too high in 8, which misses, and is no better than guessing one value for all (rev-vdW-DF2 was 4.0 decades off, too high in 8, and misses). About half of those references are our estimates from the dose that saturates a face, whereas the calculation is for its best site. The 12 chances that H₂ or CH₄ reacts at a collision with a metal were 1.6 decades off, too high in 12, which passes (rev-vdW-DF2 was 1.0 decades off, too high in 10, and passes). The 43 full layers' densities were 27% off, which misses. On metals the outcome was right for 42 of 43 molecules that react on heating, and 18 of 27 that leave whole, which misses. Another 5 of its slowest cases hadn't ended. No rate was checked for a precursor of Mo, Ru or Hf, on a native oxide, or for any precursor on a layer.", "In r²SCAN+rVV10, 39 bound states moved by 0.02 eV on average (1% of the binding), and by 0.2 eV at most. The tops of 34 fastest reactions moved by 0.11 eV (11% of the barrier): four were lower by 0.1 to 0.5 eV, and three were higher, the worst by 0.8 and 1.2 eV. Once a slower reaction's top fell by 0.5 eV, which made it the fastest. Both searches share their potentials and their rules for sites, so they can miss the same path.", "Outside the rates, energies are electronic ones, extrapolated to no smearing, with no zero-point, thermal or entropy terms and no spin–orbit coupling. They hold for this slab and coverage, and the slab's size wasn't varied for this case.", "The face is one ideal slab, without steps, defects or impurities other than any that its description names, and it carries one such molecule in each cell.", "These are calculated steps on ideal slabs, and no forecast of whether or where a film grows, even where the methods agree. A rule that we built on such steps called 22 of 50 published cases of selective deposition rightly (44%), where always saying “no selectivity” gets 25.", "The Ta₂O₅ slab isn't in its lowest form. The values here count from the slab as it was prepared, unless they say otherwise."], "doubts": ["This is one patch of 1.3 nm² of one glass, whose sites differ from each other and from other patches'.", "The fragment is taken as given. By r²SCAN+rVV10 at 250 °C and 10 Pa it forms at 10^-1.0 s⁻¹ for each site. That first reaction has doubts of its own.", "Some of these results are doubtful; see the notes after them."], "binding": {"value": {"quantity": "adsorption energy, which is negative where it binds. With its sign turned it's the barrier to desorption, if none lies in the way of adsorption", "eV": {"r²SCAN+rVV10": -0.08, "HSE06-D3(BJ)": -0.11, "optB88-vdW": -0.11, "rev-vdW-DF2": -0.08, "ωB97M-V": -0.1}, "agreement": "The slab's 5 methods with dispersion agree on the sign, and span 0.03 eV, about a value near zero."}, "held_by": "no bond or hydrogen bond, going by distances", "shortest_distances_Å": {"its H to the face's H": 2.36}, "states": {"the surface alone": {"bonded_neighbours_Å": {"O69": "Ta77 1.89, Ta60 1.95", "H98": "O97 0.96"}, "bader_charges_e": {"O69": -1.19, "H98": 0.59}, "gap_eV": {"r²SCAN+rVV10": 2.3, "HSE06-D3(BJ)": 3.16}, "band_edges_from_the_vacuum_eV": {"r²SCAN+rVV10": {"highest_filled": -6.02, "lowest_empty": -3.72}, "HSE06-D3(BJ)": {"highest_filled": -6.52, "lowest_empty": -3.36}}, "dipole_e_Å": -0.22}, "the free molecule": {"bonded_neighbours_Å": {"H109": "H110 0.74", "H110": "H109 0.74"}, "bader_charges_e": {"H109": 0.0, "H110": 0.0}, "homo_lumo_gap_eV": {"r²SCAN+rVV10": 10.91, "HSE06-D3(BJ)": 11.49}}, "the bound molecule": {"bonded_neighbours_Å": {"O69": "Ta77 1.88, Ta60 1.95", "H98": "O97 0.96", "H109": "H110 0.74", "H110": "H109 0.74"}, "bader_charges_e": {"O69": -1.19, "H98": 0.59, "H109": -0.02, "H110": 0.02, "sum over the atoms from the gas": 0.0}, "gap_eV": {"r²SCAN+rVV10": 2.31, "HSE06-D3(BJ)": 3.17}, "dipole_e_Å": -0.21}}, "vibrations": {"method": "r²SCAN+rVV10, harmonic, with imaginary wavenumbers written as negative", "moving_atoms": "H2", "zero_point_energy_less_the_reactants_eV": 0.05, "wavenumbers_per_cm": [4377, 318, 220, 205, 120, 37]}, "positions_Å": "Ta60 3.48 0.40 14.07; O69 4.79 0.70 15.48; Ta77 6.45 0.09 16.13; O97 2.43 5.27 15.82; H98 2.12 4.50 16.30; H109 3.48 2.77 17.45; H110 3.79 2.90 16.79"}, "reactions": [{"sort": "displacement of the fragment's CO", "equation": "Mo(CO)₂(NO)* + H₂ → Mo(CO)(NO)(H₂)* + CO", "reacting_bonds": {"where_the_path's_search_began": "at the grafted Mo", "bonds_to_form": ["Mo102–H110"], "bonds_to_break": ["Mo102–C103"], "pairs_that_the_search_drew_together": ["Mo102–H109"], "bonds_free_to_break_or_stay": ["H109–H110"]}, "outcome": "One saddle was found on the path.", "values": [{"quantity": "barrier, from the bound molecule to the highest saddle", "eV": {"r²SCAN+rVV10": 1.88, "HSE06-D3(BJ)": 1.84, "optB88-vdW": 1.89, "rev-vdW-DF2": 1.92, "ωB97M-V": 1.5}, "agreement": "The slab's 5 methods with dispersion span 0.42 eV, or 22% of r²SCAN+rVV10's value."}, {"quantity": "energy of the highest saddle, from the reactants apart", "eV": {"r²SCAN+rVV10": 1.8, "HSE06-D3(BJ)": 1.72, "optB88-vdW": 1.78, "rev-vdW-DF2": 1.84, "ωB97M-V": 1.4}, "agreement": "The slab's 5 methods with dispersion agree on the sign, and span 0.44 eV, or 24% of r²SCAN+rVV10's value."}, {"quantity": "reaction energy with all the products on the surface, from the reactants apart", "eV": {"r²SCAN+rVV10": 1.04, "HSE06-D3(BJ)": 0.89, "optB88-vdW": 1.07, "rev-vdW-DF2": 1.11, "ωB97M-V": 0.64}, "agreement": "The slab's 5 methods with dispersion agree on the sign, and span 0.47 eV, or 45% of r²SCAN+rVV10's value."}, {"quantity": "reaction energy with the by-product in the gas, from the reactants apart", "eV": {"r²SCAN+rVV10": 1.21, "HSE06-D3(BJ)": 1.09, "optB88-vdW": 1.26, "rev-vdW-DF2": 1.24, "ωB97M-V": 0.82}, "agreement": "The slab's 5 methods with dispersion agree on the sign, and span 0.44 eV, or 36% of r²SCAN+rVV10's value."}, {"quantity": "desorption energy of the by-product, which includes the surface's relaxation afterwards, with no barrier searched for", "eV": {"r²SCAN+rVV10": 0.18, "HSE06-D3(BJ)": 0.2, "optB88-vdW": 0.2, "rev-vdW-DF2": 0.14, "ωB97M-V": 0.18}, "agreement": "The slab's 5 methods with dispersion agree on the sign, and span 0.06 eV, or 33% of r²SCAN+rVV10's value."}], "notes": ["HSE06-D3(BJ)'s values are less sure, since the program warned of the saddle (dispersion reference change)."], "states": [{"state": "the path's start", "is": "a minimum", "energy_eV": -0.04, "lengths_Å": {"Mo102–H110": 4.22, "Mo102–C103": 1.98, "Mo102–H109": 4.11, "H109–H110": 0.74}, "bonded_neighbours_Å": {"Mo102": "N107 1.80, C105 1.97, C103 1.98, O100 2.16, O64 2.22, O84 2.26", "C103": "O104 1.15, Mo102 1.98", "H109": "H110 0.74", "H110": "H109 0.74"}, "bader_charges_e": {"Mo102": 1.79, "C103": 0.92, "H109": 0.0, "H110": 0.0, "sum over the atoms from the gas": 0.0}, "gap_eV": {"r²SCAN+rVV10": 2.3, "HSE06-D3(BJ)": 3.16}, "dipole_e_Å": -0.21}, {"state": "the saddle", "is": "a saddle", "energy_eV": 1.8, "lengths_Å": {"Mo102–H110": 2.27, "Mo102–C103": 2.59, "Mo102–H109": 2.3, "H109–H110": 0.76}, "angles_deg": {"C103–Mo102–H110": 63, "H109–H110–Mo102": 82}, "imaginary_wavenumber_per_cm": 416, "bonded_neighbours_Å": {"Mo102": "N107 1.77, C105 1.94, C103 2.59, O64 2.17, O100 2.26, O84 2.28", "C103": "O104 1.13, Mo102 2.59", "H109": "H110 0.76", "H110": "H109 0.76"}, "bader_charges_e": {"Mo102": 1.75, "C103": 1.17, "H109": -0.01, "H110": 0.0}, "gap_eV": {"r²SCAN+rVV10": 2.03, "HSE06-D3(BJ)": 2.94}, "dipole_e_Å": 0.02}, {"state": "the path's end", "is": "a minimum", "energy_eV": 1.04, "lengths_Å": {"Mo102–H110": 1.81, "Mo102–C103": 4.01, "Mo102–H109": 1.81, "H109–H110": 0.87}, "bonded_neighbours_Å": {"Mo102": "N107 1.78, H110 1.81, H109 1.81, C105 1.96, O100 2.18, O64 2.18, O84 2.28", "C103": "O104 1.13", "H109": "H110 0.87, Mo102 1.81", "H110": "H109 0.87, Mo102 1.81"}, "bader_charges_e": {"Mo102": 1.72, "C103": 1.21, "H109": -0.05, "H110": -0.02}, "gap_eV": {"r²SCAN+rVV10": 2.39, "HSE06-D3(BJ)": 3.27}, "dipole_e_Å": -0.05}, {"state": "the surface after the step", "is": "a minimum", "lengths_Å": {"Mo102–H110": 1.81, "Mo102–H109": 1.81, "H109–H110": 0.87}, "bonded_neighbours_Å": {"Mo102": "N107 1.78, H110 1.81, H109 1.81, C105 1.96, O100 2.17, O64 2.18, O84 2.27", "H109": "H110 0.87, Mo102 1.81", "H110": "H109 0.87, Mo102 1.81"}, "bader_charges_e": {"Mo102": 1.72, "H109": -0.05, "H110": -0.02}, "gap_eV": {"r²SCAN+rVV10": 2.4, "HSE06-D3(BJ)": 3.28}, "band_edges_from_the_vacuum_eV": {"r²SCAN+rVV10": {"highest_filled": -5.84, "lowest_empty": -3.44}, "HSE06-D3(BJ)": {"highest_filled": -6.37, "lowest_empty": -3.09}}, "dipole_e_Å": -0.03}, {"state": "the leaving gas", "is": "a molecule of CO", "bonded_neighbours_Å": {"C103": "O104 1.13"}, "bader_charges_e": {"C103": 1.21}, "homo_lumo_gap_eV": {"r²SCAN+rVV10": 7.82, "HSE06-D3(BJ)": 9.19}}], "vibrations_at_its_top": {"method": "r²SCAN+rVV10, harmonic, with imaginary wavenumbers written as negative", "moving_atoms": "CH2MoO", "zero_point_energy_less_the_reactants_eV": 0.07, "wavenumbers_per_cm": [4004, 2171, 792, 620, 486, 397, 341, 307, 256, 244, 210, 145, 63, 38, -389]}, "positions_Å": {"the saddle": "O64 5.67 7.20 15.34; O84 5.34 9.62 16.17; O100 3.62 7.71 16.79; Mo102 5.78 7.76 17.43; C103 4.10 9.22 18.76; O104 3.23 9.86 19.10; C105 5.53 6.01 18.23; N107 7.51 7.44 17.56; H109 6.47 8.75 19.39; H110 6.21 8.08 19.64", "the surface after the step": "O64 5.68 7.19 15.29; O84 5.36 9.61 16.17; O100 3.66 7.78 16.85; Mo102 5.76 7.73 17.40; C105 5.53 5.97 18.22; N107 7.50 7.48 17.67; H109 5.63 8.83 18.84; H110 5.37 8.05 19.14"}}, {"sort": "scission of its H–H bond across the fragment's bond to the face", "equation": "Mo(CO)₂(NO)* + H₂ → MoH(CO)₂(NO)* + H*, with that H on an atom that held the fragment", "outcome": "All the structures that it had calculated, on any proposed path, were then linked to their near neighbours. The top that is given is the highest structure on the lowest such chain from the whole molecule to a product of this sort, perhaps at another site. That product is the one given on the surface. Any doubts or notes on a saddle or a path are the first search's.", "doubts": ["Its top is the highest structure on the lowest way through all that DFT's search calculated, and may be no true saddle.", "Where a top has no imaginary vibration, its softest one is taken as the reaction's.", "Some of these results are doubtful; see the notes after them."], "values": [{"quantity": "barrier, from the bound molecule to the approximate top", "eV": {"r²SCAN+rVV10": 1.26, "HSE06-D3(BJ)": 1.2, "optB88-vdW": 1.32, "rev-vdW-DF2": 1.22, "ωB97M-V": 1.45}, "agreement": "The slab's 5 methods with dispersion span 0.25 eV, or 20% of r²SCAN+rVV10's value."}, {"quantity": "energy of the approximate top, from the reactants apart", "eV": {"r²SCAN+rVV10": 1.19, "HSE06-D3(BJ)": 1.08, "optB88-vdW": 1.21, "rev-vdW-DF2": 1.14, "ωB97M-V": 1.35}, "agreement": "The slab's 5 methods with dispersion agree on the sign, and span 0.27 eV, or 23% of r²SCAN+rVV10's value."}, {"quantity": "reaction energy with all the products on the surface, from the reactants apart", "eV": {"r²SCAN+rVV10": 1.18, "HSE06-D3(BJ)": 1.05, "optB88-vdW": 1.22, "rev-vdW-DF2": 1.14, "ωB97M-V": 1.31}, "agreement": "The slab's 5 methods with dispersion agree on the sign, and span 0.26 eV, or 22% of r²SCAN+rVV10's value."}], "notes": ["HSE06-D3(BJ)'s values are less sure, since the program warned of the saddle, the path's end and the approximate top (dispersion reference change)."], "states": [{"state": "the approximate top", "lengths_Å": {"H110–O84": 1.16, "Mo102–H109": 1.84, "H109–H110": 1.07, "Mo102–O84": 3.12}, "bonded_neighbours_Å": {"O84": "H110 1.16, Ta83 2.08, Ta77 2.09", "Mo102": "N107 1.80, H109 1.84, C105 1.95, C103 2.03, O100 2.23, O94 2.29", "H109": "Mo102 1.84", "H110": "O84 1.16"}, "bader_charges_e": {"O84": -1.27, "Mo102": 1.69, "H109": -0.42, "H110": 0.46}, "gap_eV": {"r²SCAN+rVV10": 2.12, "HSE06-D3(BJ)": 2.95}, "dipole_e_Å": -0.25}, {"state": "the products together on the surface", "bonded_neighbours_Å": {"O84": "H110 1.07, Ta83 2.12, Ta77 2.14", "Mo102": "N107 1.79, H109 1.82, C105 1.95, C103 2.03, O100 2.24, O94 2.29", "H109": "Mo102 1.82", "H110": "O84 1.07"}, "bader_charges_e": {"O84": -1.29, "Mo102": 1.67, "H109": -0.45, "H110": 0.52}, "gap_eV": {"r²SCAN+rVV10": 1.92, "HSE06-D3(BJ)": 2.74}, "dipole_e_Å": -0.34}], "notes_on_the_results": {"doubts": ["A stretch of that way, between two like minima, has no located saddle, and a higher one may lie there.", "Its product is only a shoulder just past the saddle, and no settled form of it was found.", "Its top has no imaginary vibration among the atoms that were moved, so it's very flat, or needs more of the face to move.", "The path's start lies 0.54 eV above the adsorbed complex. No path up to it was converged, so a higher saddle may lie there."]}}], "rates": {"about": "Rates are by transition-state theory, from each named method's energies on r²SCAN+rVV10's structures, with a value for each temperature. The spread is the range of the methods' logarithms. rev-vdW-DF2 and optB88-vdW are close kin, so their agreement shows little. Gases are ideal, with their translation, rigid rotation, symmetry number and spin. Calculated vibrations are r²SCAN+rVV10's harmonic ones, of the whole molecule and of the surface's light atoms that it engages. A small imaginary one counts as real, and any under 50 cm⁻¹ is raised to that. Every site is taken to cover 0.2 nm², to match the calculated one, to ignore its neighbours and to trap each molecule that strikes it while it's empty. Desorption follows from that by detailed balance. “At once” marks a constant over kT/h, about 10¹³ s⁻¹, where this theory fails and no spread is given. A reaction's rate is how fast an unreacted site is converted for good, if that were its only reaction. A product can fall back until its by-product leaves, or until a further step uses it up, which is assumed to take a second. Only the time that a site spends unreacted is counted, so a rate can exceed that step's. The rate includes the wait for a molecule, so it can't exceed the collisions, and methods that all reach that limit may still differ on the barrier. Tunnelling, other conformers and a weakly bound molecule's free gliding are left out, so the spread isn't the whole error. These are single steps on an ideal face, and not rates of growth.", "celsius": [150, 250, 350, 450], "gas_pressure_Pa": 10, "log10_collisions_with_a_site_per_second": [5.3, 5.2, 5.2, 5.1], "the_whole_molecule": {"vibrations": "calculated", "entropy_of_adsorption_J_per_mol_K_at_250_C_and_1_bar": -69, "desorption": {"log10_prefactor_per_second_at_250_C": 12.6, "arrhenius_activation_energy_eV_at_250_C": {"optB88-vdW": 0.02, "HSE06-D3(BJ)": 0.02, "ωB97M-V": 0.0}, "log10_rate_constant_per_second": {"r²SCAN+rVV10": [12.7, 12.7, 12.7, 12.6], "rev-vdW-DF2": [12.7, 12.7, 12.7, 12.6], "optB88-vdW": [12.4, 12.4, 12.4, 12.4], "HSE06-D3(BJ)": [12.3, 12.4, 12.4, 12.4], "ωB97M-V": [12.5, 12.6, 12.6, 12.5], "spread": [0.4, 0.3, 0.3, 0.2]}}, "log10_share_of_sites_taken_if_it_did_not_react": {"r²SCAN+rVV10": [-7.5, -7.5, -7.5, -7.5], "rev-vdW-DF2": [-7.5, -7.5, -7.5, -7.5], "optB88-vdW": [-7.1, -7.2, -7.3, -7.3], "HSE06-D3(BJ)": [-7.1, -7.2, -7.2, -7.3], "ωB97M-V": [-7.3, -7.3, -7.4, -7.4], "spread": [0.4, 0.3, 0.3, 0.2]}}, "reactions": [{"equation": "Mo(CO)₂(NO)* + H₂ → Mo(CO)(NO)(H₂)* + CO", "vibrations": "calculated", "over_its_transition_state_from_the_bound_molecule": {"log10_prefactor_per_second_at_250_C": 11.9, "arrhenius_activation_energy_eV_at_250_C": {"r²SCAN+rVV10": 1.87, "rev-vdW-DF2": 1.92, "optB88-vdW": 1.89, "HSE06-D3(BJ)": 1.83, "ωB97M-V": 1.5}, "log10_rate_constant_per_second": {"r²SCAN+rVV10": [-10.4, -6.2, -3.3, -1.2], "rev-vdW-DF2": [-11.0, -6.6, -3.6, -1.5], "optB88-vdW": [-10.6, -6.3, -3.4, -1.3], "HSE06-D3(BJ)": [-10.0, -5.8, -3.0, -0.9], "ωB97M-V": [-6.0, -2.5, -0.2, 1.4], "spread": [5.0, 4.1, 3.4, 2.9]}}, "log10_reverse_rate_constant_per_second": {"r²SCAN+rVV10": [3.5, 5.2, 6.4, 7.2], "rev-vdW-DF2": [3.8, 5.5, 6.6, 7.4], "optB88-vdW": [4.1, 5.7, 6.8, 7.6], "HSE06-D3(BJ)": [2.6, 4.5, 5.8, 6.7], "ωB97M-V": [3.5, 5.2, 6.4, 7.2], "spread": [1.5, 1.2, 1.0, 0.9]}, "desorption_of_its_by_product": {"log10_prefactor_per_second_at_250_C": 13.8, "arrhenius_activation_energy_eV_at_250_C": {"r²SCAN+rVV10": 0.08, "optB88-vdW": 0.1, "HSE06-D3(BJ)": 0.11, "ωB97M-V": 0.09}, "log10_rate_constant_per_second": {"r²SCAN+rVV10": [12.7, 12.9, 13.1, 13.1], "rev-vdW-DF2": ["at once", "at once", "at once", "at once"], "optB88-vdW": [12.5, 12.8, 12.9, 13.0], "HSE06-D3(BJ)": [12.4, 12.7, 12.9, 13.0], "ωB97M-V": [12.7, 12.9, 13.0, 13.1]}}, "log10_chance_that_a_colliding_molecule_reacts_before_it_leaves": {"r²SCAN+rVV10": [-23.2, -18.9, -16.0, -13.8], "rev-vdW-DF2": [-23.7, -19.3, -16.3, -14.1], "optB88-vdW": [-23.0, -18.7, -15.8, -13.7], "HSE06-D3(BJ)": [-22.3, -18.2, -15.4, -13.3], "ωB97M-V": [-18.5, -15.1, -12.8, -11.1], "spread": [5.2, 4.2, 3.5, 3.0]}, "log10_rate_per_site_per_second_if_it_were_the_only_reaction": {"r²SCAN+rVV10": [-17.9, -13.7, -10.8, -8.7], "rev-vdW-DF2": [-18.4, -14.1, -11.1, -9.0], "optB88-vdW": [-17.7, -13.5, -10.7, -8.6], "HSE06-D3(BJ)": [-17.0, -13.0, -10.2, -8.2], "ωB97M-V": [-13.2, -9.9, -7.6, -6.0], "spread": [5.2, 4.2, 3.5, 3.0]}}, {"equation": "Mo(CO)₂(NO)* + H₂ → MoH(CO)₂(NO)* + H*, with that H on an atom that held the fragment", "note": "An approximate top stands in for its transition state, so its rate is rough. By r²SCAN+rVV10 at 150 °C its product mostly falls back, so its rate rests on the assumed further step, and would be higher if that is quicker.", "vibrations": "calculated", "over_its_transition_state_from_the_bound_molecule": {"log10_prefactor_per_second_at_250_C": 9.6, "log10_rate_constant_per_second": {"r²SCAN+rVV10": [-5.1, -2.3, -0.4, 0.9], "rev-vdW-DF2": [-4.6, -1.9, 0.0, 1.3], "optB88-vdW": [-5.8, -2.9, -0.9, 0.5], "HSE06-D3(BJ)": [-4.4, -1.7, 0.1, 1.4], "ωB97M-V": [-7.4, -4.1, -1.9, -0.3], "spread": [3.0, 2.4, 2.0, 1.7]}}, "log10_rate_per_site_per_second_if_it_were_the_only_reaction": {"r²SCAN+rVV10": [-26.1, -23.2, -21.2, -19.8], "rev-vdW-DF2": [-25.6, -22.8, -20.9, -19.5], "optB88-vdW": [-26.5, -23.5, -21.5, -20.1], "HSE06-D3(BJ)": [-24.6, -22.0, -20.2, -19.0], "ωB97M-V": [-27.6, -24.4, -22.3, -20.7], "spread": [3.0, 2.4, 2.1, 1.7]}}]}, "notes_on_the_results": {"doubts": ["D3's coefficients for Mo switch near these structures, by a step of about 0.11 eV for each such atom, so HSE06-D3(BJ)'s values are less sure."]}, "run_times": ["r²SCAN+rVV10 relaxation, with the learned potential PET-MAD choosing the steps, 11 runs (108 to 110 atoms): 59 to 174 s each on 16 vCPUs (AMD EPYC, Intel Xeon).", "r²SCAN+rVV10 single point, with a search for lower electronic states, 18 runs (108 to 110 atoms): 191 to 511 s each on 16 vCPUs (AMD EPYC, Intel Xeon).", "r²SCAN+rVV10 relaxation of a molecule in the DFT code, with the learned potential PET-MAD choosing the steps, 2 runs (2 atoms): 13 to 19 s each on 8 vCPUs (AMD EPYC, Intel Xeon).", "r²SCAN+rVV10 single point of a molecule in the DFT code, with a search for lower electronic states, 2 runs (2 atoms): 18 to 20 s each on 8 vCPUs (AMD EPYC, Intel Xeon).", "search for the step's paths with the learned potential PET-MAD and D3(BJ), 2 runs (110 atoms): 2,016 to 2,971 s each on 16 vCPUs (Intel Xeon).", "first guesses at the step's saddles with the learned potential PET-MAD and D3(BJ), 2 runs (110 atoms): 295 to 331 s each on 16 vCPUs (Intel Xeon).", "searches for saddles and their ends with a learned potential, and not DFT, 6 runs (110 atoms): 17 to 358 s each on one shared H100.", "turning groups about their bonds, with no energies, 2 runs: 2 s each on 4 vCPUs (Intel Xeon).", "checks of the proposed structures with the learned potential PET-MAD and D3(BJ), 2 runs (110 atoms): 135 to 478 s each on 8 vCPUs (AMD EPYC, Intel Xeon).", "r²SCAN+rVV10 search for saddles and their ends in the DFT code, with the learned potential PET-MAD choosing the steps, 2 runs (110 atoms): 1,068 to 7,907 s each on 32 vCPUs (AMD EPYC, Intel Xeon).", "anneals by molecular dynamics, and relaxations with a learned potential, and not DFT, 2 runs (108 to 110 atoms): 51 to 62 s each on one shared H100.", "rev-vdW-DF2 single point of a molecule in the DFT code, with a search for lower electronic states, 2 runs (2 atoms): 10 to 17 s each on 8 vCPUs (AMD EPYC, Intel Xeon).", "optB88-vdW single point of a molecule in the DFT code, with a search for lower electronic states, 2 runs (2 atoms): 9 to 10 s each on 8 vCPUs (AMD EPYC).", "HSE06-D3(BJ) single point of a molecule in the DFT code, with a search for lower electronic states, 2 runs (2 atoms): 9 s each on 8 vCPUs (AMD EPYC).", "ωB97M-V single point of a molecule in the DFT code, with a search for lower electronic states, 2 runs (2 atoms): 25 to 53 s each on 8 vCPUs (AMD EPYC, Intel Xeon).", "rev-vdW-DF2 single point, with a search for lower electronic states, 4 runs (108 to 110 atoms): 51 to 79 s each on 16 vCPUs (AMD EPYC, Intel Xeon).", "optB88-vdW single point, with a search for lower electronic states, 4 runs (108 to 110 atoms): 55 to 70 s each on 16 vCPUs (AMD EPYC).", "HSE06-D3(BJ) single point, with a search for lower electronic states, 4 runs (108 to 110 atoms): 525 to 679 s each on 16 vCPUs (AMD EPYC, Intel Xeon).", "ωB97M-V single point, with a search for lower electronic states, 3 runs (108 to 110 atoms): 1,951 to 3,110 s each on 16 vCPUs (AMD EPYC, Intel Xeon).", "rev-vdW-DF2 single points on 3 structures in the DFT code, with a search for lower electronic states (110 atoms): 164 s on 16 vCPUs (AMD EPYC).", "optB88-vdW single points on 3 structures in the DFT code, with a search for lower electronic states (110 atoms): 208 s on 16 vCPUs (AMD EPYC).", "HSE06-D3(BJ) single points on 3 structures in the DFT code, with a search for lower electronic states (110 atoms): 1,809 s on 16 vCPUs (AMD EPYC).", "a run of the DFT code that needed more memory, 2 runs (110 atoms): 1,709 to 1,853 s each on 16 vCPUs (AMD EPYC).", "ωB97M-V single points on 3 structures in the DFT code, with a search for lower electronic states (110 atoms): 5,579 s on 32 vCPUs (Intel Xeon).", "rev-vdW-DF2 single points on 4 structures in the DFT code, with a search for lower electronic states (110 atoms): 238 s on 16 vCPUs (AMD EPYC).", "optB88-vdW single points on 4 structures in the DFT code, with a search for lower electronic states (110 atoms): 288 s on 16 vCPUs (Intel Xeon).", "HSE06-D3(BJ) single points on 4 structures in the DFT code, with a search for lower electronic states (110 atoms): 2,022 s on 16 vCPUs (AMD EPYC).", "ωB97M-V single points on 4 structures in the DFT code, with a search for lower electronic states (110 atoms): 7,417 s on 16 vCPUs (AMD EPYC).", "r²SCAN+rVV10 force constants by finite differences in the DFT code, 9 runs (108 to 110 atoms): 101 to 574 s each on 16 vCPUs (AMD EPYC, Intel Xeon).", "r²SCAN+rVV10 force constants by finite differences in the DFT code, 2 runs (2 atoms): 25 to 48 s each on 8 vCPUs (AMD EPYC, Intel Xeon).", "ωB97M-V single point, with a search for lower electronic states (110 atoms): 1,145 s on 32 vCPUs (AMD EPYC)."]}